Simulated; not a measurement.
{"formula": "Rb2MoO2S2", "space_group": "C2/c", "property": "lattice thermal conductivity", "of": {"temperature_K": 600}, "method": {"name": "the phonons' Boltzmann equation with three-phonon, four-phonon and isotope scattering, and wave-like tunnelling between branches, on forces from r²SCAN+rVV10", "program": "The DFT code, phono3py 4.13 and FourPhonon 1.3, with our own scripts for the force constants", "known_error": "In our tests near 300 K, some in PBEsol, crystals that were too anharmonic for this method or had imaginary modes came out at 0.3 to 4 times the measured value."}, "notes": ["The crystal is taken as perfectly ordered, and any mixing of its elements on one kind of site, as in a solid solution, would usually lower the conductivity, and greatly if their masses differ widely.", "Wavevectors q are in the reciprocal axes of the conventional cell.", "The remaining notes are on the crystal's structure and ground state.", "The gap in r²SCAN+rVV10 is typically 20 to 30% too narrow, by our tests."], "caution": "Some of these results are doubtful; see the notes after them.", "values": {"conductivity_W_per_m_K": null}, "structure": {"cell": {"a": 11.172, "b": 7.351, "c": 9.553, "beta": 118.86}, "sites": [["Rb", "8f", 0.2008, 0.0574, 0.3362], ["Mo", "4e", 0, 0.578, 0.25], ["O", "8f", 0.1474, 0.4446, 0.3231], ["S", "8f", 0.0139, 0.2442, 0.9453]], "relaxed_in": "r²SCAN+rVV10", "starting_structure": "a calculated one from the Materials Project"}, "ground_state": {"method": "r²SCAN+rVV10", "program": "dft", "energy_above_hull_meV_per_atom": 0, "magnetic_order": "none"}, "notes_on_the_results": {"notes": ["The conductivity isn't settled, since the calculation gives its phonons a mean width of 9.4% of their frequencies, which is too wide for the method, whose limit is 8%. That width may be the method's error, since the crystal has stiff bonds, with phonons up to 910 cm⁻¹, and where such bonds swing, as in a molecular ion, this method can overstate four-phonon scattering. Without four-phonon scattering, whose calculated rates are unsure once they are so high, the mean width would be 4.0%. The fitted force constants give no imaginary phonon.", "The solution itself came to 0.55 W/(m K), as a mean over directions. That and the figures below may be far off, and count as no values. In our tests, crystals that were too anharmonic mostly came out at 0.4 to 0.9 times their measured conductivities, but CuI at 4 times. The force constants were fitted to the forces in 100 randomly displaced supercells, with Born charges found by perturbation theory with r²SCAN.", "By direction, the solution came to 0.58 W/(m K) along a, 0.56 along b and 0.49 along c.", "The heat capacity is 1.61 MJ/(m³ K). In displacements as large as classical thermal motion's, the cubic forces are 23% of the harmonic ones. The strongest bonds set that figure, which says little of a loosely held atom. Over all the modes, most of which carry little heat, the phonons' widths are on average 9.4% of their frequencies, and would be 4.0% without four-phonon scattering. Four-phonon collisions make 25% of the scattering of those that carry the heat.", "Half of the heat is carried by phonons below 33 cm⁻¹, and nine tenths below 94, in a spectrum that reaches 910 and whose widest gap runs from 501 to 854. Half is carried by free paths of over 4.4 nm, in modes that hold 1.4% of the heat capacity. Half is carried by phonons that are faster than 1.7 km/s, and half by those that live longer than 2.4 ps. These medians follow whichever modes still carry the heat, so more scattering can raise them.", "By frequency, in steps of 50 cm⁻¹ from zero, the shares of the heat are 75, 17, 2, 0, 0, 0, 0, 0, 0 and 4%, with 1% above 500. By branch, counted from the lowest at each wavevector, the first 6 carry 21, 24, 22, 9, 3 and 2%, and the other 36 together 18%.", "These are the 8 modes with the largest shares of the heat on this mesh of 630 wavevectors, each with its number of equivalent wavevectors, its frequency, speed and lifetime, and their joint share: branch 3 at q = (1/5, 0, 0), ×2, 20 cm⁻¹, 3.0 km/s, 13 ps, 2.5%; branch 3 at q = (0, 1/9, 0), ×2, 18 cm⁻¹, 3.6 km/s, 9.2 ps, 2.1%; branch 2 at q = (1/5, 0, −1/7), ×2, 11 cm⁻¹, 2.5 km/s, 14 ps, 1.9%; branch 3 at q = (1/5, 1/9, 0), ×4, 27 cm⁻¹, 3.1 km/s, 5.0 ps, 1.7%; branch 1 at q = (0, 0, 1/7), ×2, 3 cm⁻¹, 2.3 km/s, 15 ps, 1.6%; branch 3 at q = (1/5, 1/9, −1/7), ×4, 23 cm⁻¹, 3.0 km/s, 4.7 ps, 1.6%; branch 2 at q = (1/5, 1/9, 0), ×4, 15 cm⁻¹, 1.8 km/s, 14 ps, 1.5%; branch 3 at q = (0, 1/9, 1/7), ×4, 25 cm⁻¹, 3.2 km/s, 4.1 ps, 1.4%. The modes nearest Γ also stand for the longer waves that the mesh misses, so their shares, and those of the lowest frequencies, depend on the mesh. The four-phonon rates are sampled at random, so the lifetime and share of a mode that is scattered mostly that way can be far off.", "It would be 40% higher without four-phonon scattering, 1% higher with one isotope of each element, and 1% lower by relaxation times, which treat every collision as resisting the flow. Tunnelling between modes gives 37% of it, or 0.20 W/(m K), which is left out of the shares of the heat above. Our own correction for the longest sound waves, which phono3py's mesh samples poorly, gives 7% of the conductivity. In grains of 100 nm, whose walls scatter every phonon, it is 0.52 W/(m K), or 95% as much. That includes 0.20 W/(m K) of tunnelling, which was calculated again with the walls' scattering added to the modes' widths. Of the heat in those grains, tunnelling aside, half is carried below 35 cm⁻¹ and nine tenths below 97, and the lowest three branches carry 65%. With tunnelling, the conductivity within such a grain is 0.55 W/(m K) along a, 0.53 along b and 0.47 along c. Tunnelling isn't calculated again for the mean values without four-phonon scattering and with one isotope of each element, but is held at 0.20 W/(m K).", "By the fitted force constants, the lowest optical mode at Γ is 32 cm⁻¹, moving the atoms mostly along a, with 53% of its kinetic energy on Rb, 24% on Mo and 17% on S; and the lowest mode of the waves that double the cell, at q = (0, 0, 1/2), is 19 cm⁻¹, moving the atoms mostly along a, with 49% of its kinetic energy on Rb, 26% on Mo and 17% on S. Under 40 cm⁻¹ the fit can be off by tens of cm⁻¹, and can hide a weak instability. A mode can be low because its atoms are heavy, so these shares needn't show which atom is held most loosely.", "At 600 K its phonons are strongly damped. Heat then also shifts their frequencies, which is left out, and can change the value by a third or more. The widths and the four-phonon share may be too high, and the conductivity too low, since the crystal has stiff bonds, with phonons up to 910 cm⁻¹, and where such bonds swing, as in a molecular ion, this method can overstate four-phonon scattering.", "A separate calculation of its harmonic spectrum, by frozen waves, found no imaginary mode at its own wavevectors."]}, "run_times": {"this_property": ["Drawing of randomly displaced supercells: 2 s on 4 vCPUs (AMD EPYC).", "r²SCAN+rVV10 single point, 82 runs: from 6 s (42 atoms, 4 k-points) to 17 s (70 atoms, 4 k-points) on 16 vCPUs, summing to 14 min.", "r²SCAN+rVV10 single point, 22 runs (2 k-points): from 16 s (42 atoms) to 25 s (56 atoms) on 4 vCPUs (AMD EPYC), summing to 8.0 min.", "r²SCAN DFPT permittivity and Born charges with their ground state (14 atoms, 48 k-points, further k-points of its own for the field's response): 16 s on 16 vCPUs (AMD EPYC).", "phono3py and FourPhonon, phonon Boltzmann transport with three-phonon scattering and randomly sampled four-phonon processes, after a fit of force constants to given forces (14 atoms, 630 three-phonon q-points): 9.5 min on 16 vCPUs (AMD EPYC).", "Together these used 6.8 vCPU-hours."]}}